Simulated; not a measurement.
{"formula": "AgZn2F6", "space_group": "C2/m", "property": "altermagnetism and spin splitting", "method": {"name": "r²SCAN", "program": "dft", "known_error": "Its classing of a given order agreed with a second analysis for all 137 antiferromagnets in our tests, so it is as sure as the calculated order and structure."}, "notes": ["These values belong to the calculated collinear order, which may well not be the real one, and another order would have others.", "In the calculated order, spins are opposed in all of the Ag–Ag pairs at 4.71 Å and in none at 5.22 Å. The real crystal's pattern can be another.", "The remaining notes are on the crystal's structure and ground state.", "r²SCAN can choose the wrong magnetic order, or give one to a crystal that really has none."], "caution": "The crystal's structure or ground state is in some doubt; see the notes after the results.", "values": {"is_altermagnet": false, "largest_spin_moment_within_a_sphere_μB": 0.57}, "structure": {"cell": {"a": 5.216, "b": 9.223, "c": 4.712, "beta": 93.6}, "sites": [["Ag", "2a", 0, 0, 0], ["Zn", "4h", 0, 0.3301, 0.5], ["F", "4i", 0.3361, 0, 0.2677], ["F", "8j", 0.1916, 0.1751, 0.7278]], "relaxed_in": "r²SCAN", "starting_structure": "a calculated one from the Alexandria database"}, "ground_state": {"method": "r²SCAN", "program": "dft", "energy_above_hull_meV_per_atom": 44, "magnetic_order": "antiferromagnetic"}, "notes_on_the_results": {"notes": ["It isn't an altermagnet, since a translation takes one spin's atoms to the other's, which makes the two spins' bands the same at every k-point. None of the orders that were searched is one.", "The remaining notes are on the crystal's structure and ground state.", "The crystal's relaxation began in space group P-31m with 9 atoms in the primitive cell, and didn't keep that symmetry.", "Against the structure on which the magnetic orders were first compared, the lowest one's relaxation strains the crystal by up to 3.6% and shifts atoms by up to 0.08 Å.", "Without a U, the gap in r²SCAN of a compound with moments on an open d shell can be several times too narrow."]}}